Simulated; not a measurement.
{"formula": "CsCN3O6", "space_group": "P2_1/c", "property": "Bader charges", "method": {"name": "r²SCAN, with Bader's analysis of the density", "program": "our DFT code", "known_error": "In our tests on over 100 crystals, our DFT code's and VASP's mean charges of an element differed by 0.01 e in the median, and by about 0.3 e at most, in perchlorates, where our DFT code's match a calculation with all the electrons."}, "notes": ["Sites are numbered by element in the order of the structure's list, and are given only where an element's atoms differ by 0.05 e or more.", "A Bader charge is not an oxidation state: in a salt it's usually smaller, and in an alloy it also counts how the atoms share the space.", "Our own script averages the atoms' charges, and gives any maximum of the density on a bond between two like atoms of a non-metal or metalloid to those atoms.", "The remaining notes are on the crystal's structure and ground state.", "The gap in r²SCAN is typically 20 to 30% too narrow, by our tests."], "values": {"mean_charges_e": {"Cs": 0.94, "C": 1.19, "N": 0.31, "O": -0.51}, "charges_of_unlike_sites_e": {"N1": 0.36, "N2": 0.28, "N3": 0.29}, "mean_basin_volumes_Å3": {"Cs": 35.6, "C": 7.0, "N": 7.0, "O": 16.0}}, "structure": {"cell": {"a": 8.147, "b": 8.396, "c": 11.494, "beta": 124.97}, "sites": [["Cs", "4e", 0.1216, 0.1204, 0.3842], ["C", "4e", 0.4, 0.6006, 0.6213], ["N", "4e", 0.2766, 0.5173, 0.6522], ["N", "4e", 0.3178, 0.7207, 0.519], ["N", "4e", 0.4021, 0.0487, 0.8107], ["O", "4e", 0.1332, 0.7394, 0.4463], ["O", "4e", 0.1526, 0.5926, 0.6586], ["O", "4e", 0.301, 0.1275, 0.1714], ["O", "4e", 0.3101, 0.0731, 0.865], ["O", "4e", 0.3242, 0.5204, 0.1951], ["O", "4e", 0.4289, 0.6958, 1.0034]], "relaxed_in": "r²SCAN", "starting_structure": "a measured one from the Crystallography Open Database"}, "ground_state": {"method": "r²SCAN", "program": "our DFT code", "energy_above_hull_meV_per_atom": 473, "magnetic_order": "none"}, "run_times": {"this_property": ["Our DFT code, r²SCAN single point with Bader charges (44 atoms, 60 k-points): 25 s on 16 vCPUs (AMD EPYC)."]}}